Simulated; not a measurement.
{"formula": "Cs2SnF4", "space_group": "Cmcm", "property": "band gap under pressure", "method": {"name": "r²SCAN, from cells of slightly less and more volume with the shape and atoms relaxed, at 0 K", "program": "dft", "known_error": "In our tests of r²SCAN on nine mostly stiff crystals without moments, the gap's dE/d ln V was on average 1.0 eV from the measured one and its dE/dP 7 meV per GPa, though a soft crystal's error per GPa can be many times that."}, "notes": ["The slopes leave out spin–orbit coupling, which can change them.", "The remaining notes are on the crystal's structure and ground state.", "The gap of a halide in r²SCAN is typically 25 to 35% too narrow, by our tests."], "structure": {"cell": {"a": 9.539, "b": 12.506, "c": 6.102}, "sites": [["Cs", "8g", 0.2314, 0.1498, 0.25], ["Sn", "4c", 0, 0.4181, 0.25], ["F", "8f", 0, 0.2974, 0.0238], ["F", "8g", 0.2264, 0.3907, 0.25]], "relaxed_in": "r²SCAN", "starting_structure": "a calculated one from the Alexandria database"}, "values": {"gap_slope_with_pressure_meV_per_GPa": -382, "gap_slope_with_log_volume_eV": 4.35, "least_direct_gap_slope_with_log_volume_eV": 4.03, "hydrostatic_bulk_modulus_GPa": 11.4}, "ground_state": {"method": "r²SCAN", "program": "dft", "energy_above_hull_meV_per_atom": 12, "band_gap_eV": 2.17, "band_gap_with_spin_orbit_eV": 2.16, "magnetic_order": "none"}, "notes_on_the_results": {"notes": ["With 2% less and more volume (steps of 0.02 in ln V), and the shape and atoms relaxed, the pressure changes by +0.25 and −0.21 GPa, which is a bulk modulus of 11.4 GPa. Each 1% of volume changes a by 0.44%, b by 0.19% and c by 0.37%.", "The r²SCAN gap changes by −88 meV when squeezed and by +87 meV when stretched, so dE/d ln V is 4.35 eV and dE/dP is −382.3 meV per GPa.", "The least direct gap changes by −81 meV when squeezed and by +80 meV when stretched, so its dE/d ln V is 4.03 eV and its dE/dP is −354.1 meV per GPa."]}, "run_times": {"this_property": ["r²SCAN relaxation in a fixed cell, 6 runs (14 atoms, 96 k-points): from 6 s (3 steps) to 18 s (5 steps) on 16 vCPUs, summing to 58 s.", "r²SCAN single point with band energies, 3 runs (14 atoms, 24 k-points, bands at 38 k-points): 9 s each on 4 vCPUs (AMD EPYC), summing to 27 s.", "Together these used 17 vCPU-minutes."]}}